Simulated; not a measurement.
{"formula": "Pd3PtAu4", "space_group": "I4/mmm", "property": "Bader charges", "method": {"name": "r²SCAN, with Bader's analysis of the density", "program": "our DFT code", "known_error": "In our tests on over 100 crystals, our DFT code's and VASP's mean charges of an element differed by 0.01 e in the median, and by about 0.3 e at most, in perchlorates, where our DFT code's match a calculation with all the electrons."}, "notes": ["Sites are numbered by element in the order of the structure's list, and are given only where an element's atoms differ by 0.05 e or more.", "A Bader charge is not an oxidation state: in a salt it's usually smaller, and in an alloy it also counts how the atoms share the space.", "Our own script averages the atoms' charges, and gives any maximum of the density on a bond between two like atoms of a non-metal or metalloid to those atoms.", "Electrons between the atoms, as in an electride, count as an atom's unless the density has a maximum there.", "The values leave out spin–orbit coupling."], "values": {"mean_charges_e": {"Pd": 0.09, "Pt": -0.13, "Au": -0.04}, "charges_of_unlike_sites_e": {"Pd1": 0.13, "Pd2": 0.07}, "mean_basin_volumes_Å3": {"Pd": 15.0, "Pt": 17.1, "Au": 16.9}}, "structure": {"cell": {"a": 4.01, "c": 16.112}, "sites": [["Pd", "2a", 0, 0, 0], ["Pd", "4e", 0, 0, 0.2503], ["Pt", "2b", 0, 0, 0.5], ["Au", "8g", 0, 0.5, 0.1255]], "relaxed_in": "r²SCAN", "starting_structure": "a calculated one from the Alexandria database"}, "ground_state": {"method": "r²SCAN", "program": "our DFT code", "energy_above_hull_meV_per_atom": 43, "magnetic_order": "none"}, "run_times": {"this_property": ["Our DFT code, r²SCAN single point with Bader charges (8 atoms, 675 k-points): 17 s on 4 vCPUs (AMD EPYC)."]}}